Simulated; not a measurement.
{"reaction": "Sn(NMe2)4 + H2S → Sn(NMe2)3(SH) + HNMe2", "what": "Exchange of NMe2 in tetrakis(dimethylamido)tin (TDMASn) with H2S, in the gas", "ligands": {"NMe2": "dimethylamido", "SH": "sulfanyl"}, "about": "Each species is calculated as one uncharged molecule in vacuum, in its lowest form found, whatever its form in a real solid, liquid or vapour. Molecules are chosen to fill series, and some have never been made.", "series": ["Exchange of NMe2 in M(NMe2)4 with H2S, in the gas", "Exchange of X in SnX4 with H2S, in the gas", "Exchange of NMe2 in Sn(NMe2)4 with a co-reactant, in the gas"], "method": {"program": "The DFT code, in Gaussian basis sets, with all electrons and scalar relativity (X2C).", "structures": "Shapes, conformers and spins were searched with the learned potential OrbMol-v2. The lowest few of each spin were then relaxed in PBE0-D3(BJ), which also gave the harmonic vibrations. That used x2c-TZVPPall on C and H, and the energies' basis on other atoms.", "energies": "Single points on those structures, each with a search for lower electronic states, in x2c-TZVPPall (quadruple zeta from K on) with added diffuse functions, and with no counterpoise correction. Open shells are unrestricted, and so is a singlet where that lowers it. Each species has the spin that is lowest in ωB97M-V, which is the main method. ωB97M(2) is a double hybrid.", "CCSD(T)": "On restricted Hartree–Fock orbitals, in x2c-TZVPPall, plus MP2's change on going to x2c-QZVPPall with added diffuse functions. Hf to Hg instead have cc-pwCVTZ-PP and cc-pwCVQZ-PP, with core potentials. The valence is correlated, with any shells just under it, and the rest is frozen. It isn't extrapolated to a complete basis.", "thermal_terms": "An ideal gas at 1 bar, of rigid rotors with PBE0-D3(BJ)'s unscaled harmonic vibrations. The entropy of modes under about 100 cm⁻¹ is damped by Grimme's formula. Only one conformer counts, so entropies and free energies of floppy molecules are rough. All the methods share these terms, and the spin–orbit shift.", "charges_and_bond_orders": "Intrinsic charges and spin populations come from the DFT code's own form of intrinsic atomic orbitals, and bond orders are Wiberg–Mayer indices in similar orbitals.", "spin_orbit_coupling": "Its shift is that of self-consistent two-component PBE0, in a triple-zeta basis with spin–orbit core potentials on heavy atoms. A light degenerate radical has its first-order lowering instead, and a free F, Cl or Br atom has its hydride's shift plus that lowering (an atom's from the DFT code's built-in PBE atom)."}, "check_against_measurements": "This reaction counts as unchecked, as the check had too few cases like it. On 30 measured exchange enthalpies (nearly all the mean, per ligand, of replacing all of a centre's halides, methyls or hydrides with HF or water), ωB97M-V is off by a mean of 5 kJ/mol (11%), and passes the marks that were set beforehand.", "check_of_the_search": "Of 139 random reactions that were searched again, with 2.5 times the effort and other random starts, 0 of 263 species and 2 of 32 saddles came out over 4 kJ/mol lower. The largest fall in a barrier was 41 kJ/mol (13%). The reaction enthalpies moved by a mean of 0.1 kJ/mol (0.04%). That leaves out 1 whose repeat hadn't ended.", "products_less_reactants": {"enthalpy_at_298_K_kJ_per_mol": {"ωB97M-V": -60.8, "PBE0-D3(BJ)": -69.1, "r²SCAN-D4": -66.7, "ωB97M(2)": -61.1, "CCSD(T)": -58.0}, "agreement": "The 5 values agree on its sign. They span 11 kJ/mol, or 18% of ωB97M-V's.", "its_parts_kJ_per_mol": {"ωB97M-V electronic energy": -71.2, "spin–orbit shift": 0.0, "PBE0-D3(BJ) zero-point energy": 12.9, "heating to 298 K": -2.4}, "PBE0-D3(BJ)_entropy_at_298_K_J_per_mol_K": 43, "ωB97M-V_Gibbs_energy_at_1_bar_kJ_per_mol": {"298 K": -74, "500 K": -83, "700 K": -92}, "D3(BJ)_dispersion's_part_of_PBE0's_value_kJ_per_mol": 7.6}, "barrier": {"path": "One step, in the reactant's spin, in which one molecule of the co-reactant binds to the centre, and passes a hydrogen to the leaving ligand's donor atom. No other mechanism was searched, and one may be faster. Any complex of the two reactants isn't calculated here. Where a Lewis acid meets a base such as NH3 or H2O, the barrier from their complex can be higher by 100 kJ/mol or more.", "search": "It's the lowest found in 40 tries with the learned potential OrbMol-v2, refined in PBE0-D3(BJ). Only the potential's own saddle, which lies close by, was followed downhill to both sides.", "check_against_measurements": "This kind of step is unchecked, as the check had no such case. A check on 9 measured activation energies (of β-hydride elimination from alkyls of B, Al and Ga, and of the decay of SiH4, Si2H6 and GeH4) missed its marks, as only 5 gave a saddle in PBE0. With ωB97M-V added for such saddles, 9 of the same cases give one, and ωB97M-V is off by a mean of 10 kJ/mol (6.3%), and most on Si2H6, whose saddle lies under its products. Its changes between like molecules are 83% off, and too few are clear for a verdict.", "notes": ["The saddle lies below the separate reactants, which first bind to each other."], "from_the_separate_reactants_to_the_saddle_without_tunnelling": {"enthalpy_at_298_K_kJ_per_mol": {"ωB97M-V": -2.4, "PBE0-D3(BJ)": -19.6, "r²SCAN-D4": -20.6, "ωB97M(2)": -2.4, "CCSD(T)": -3.4}, "agreement": "The 5 values leave its sign open, as at least one is within 4 kJ/mol of zero. They span 18 kJ/mol.", "its_parts_kJ_per_mol": {"ωB97M-V electronic energy": -1.3, "spin–orbit shift": 0.0, "PBE0-D3(BJ) zero-point energy": 1.0, "heating to 298 K": -2.1}, "PBE0-D3(BJ)_entropy_at_298_K_J_per_mol_K": -132, "ωB97M-V_Gibbs_energy_at_1_bar_kJ_per_mol": {"298 K": 37, "500 K": 65, "700 K": 93}, "D3(BJ)_dispersion's_part_of_PBE0's_value_kJ_per_mol": -20.0}, "saddle_in_PBE0-D3(BJ)": {"imaginary_wavenumber_cm⁻¹": 688, "breaking": [{"bond": "S–H", "length_Å": 1.583, "order": 0.57}, {"bond": "Sn–N", "length_Å": 2.112, "order": 0.59}], "forming": [{"bond": "N–H", "length_Å": 1.354, "order": 0.36}, {"bond": "Sn–S", "length_Å": 3.767, "order": 0.03}], "moving_hydrogen's_intrinsic_charge_e": 0.18, "centre's_intrinsic_charge_e": 1.49, "atoms_Å": "Sn 0.000 0.000 0.000; C 2.349 1.599 -0.866; N 1.527 1.265 0.275; C 1.334 2.387 1.171; H 2.532 0.713 -1.481; H 3.325 1.959 -0.521; H 1.916 2.384 -1.503; H 0.838 3.240 0.689; H 0.737 2.085 2.033; H 2.310 2.721 1.544; C -2.431 -0.174 -1.821; N -1.052 0.289 -1.809; C -0.346 -0.038 -3.038; H -2.913 0.061 -0.872; H -2.980 0.337 -2.618; H -2.508 -1.253 -1.991; H 0.646 0.415 -3.031; H -0.893 0.373 -3.892; H -0.232 -1.117 -3.181; C 0.086 -2.945 -0.673; N 0.842 -1.807 -0.222; C 2.020 -2.159 0.531; H -0.791 -2.632 -1.245; H -0.269 -3.582 0.152; H 0.694 -3.579 -1.331; H 1.789 -2.752 1.429; H 2.551 -1.259 0.847; H 2.706 -2.755 -0.085; C -1.802 -1.112 2.117; N -1.315 0.098 1.507; C -2.169 1.242 1.710; H -1.114 -1.941 1.940; H -2.794 -1.410 1.741; H -1.892 -0.986 3.204; H -2.240 1.484 2.779; H -3.195 1.069 1.349; H -1.782 2.119 1.188; S -1.177 3.212 -1.577; H -1.130 1.639 -1.754; H -2.491 3.215 -1.308"}}, "rates": {"method": "Transition-state theory for this one path, with no tunnelling or recrossing, for a free precursor molecule in 100 Pa of the co-reactant. It's capped where the step or its reverse would outrun the collisions of hard spheres 5 Å across. Where the two bind by over about 90 kJ/mol, most of the precursor can be held as their complex, and reacts more slowly than this. It's the forward rate alone, in the high-pressure limit, so a small molecule at a reactor's pressure can be far slower, and a surface far faster. The rates aren't checked against measurements, and an error of 10 kJ/mol changes one 8-fold at 300 °C. The methods share their entropies, whose error can be tenfold too, and isn't in the spread.", "200 °C": {"log10_of_the_rate_per_s": {"ωB97M-V": 3.2, "PBE0-D3(BJ)": 5.1, "r²SCAN-D4": 5.2, "ωB97M(2)": 3.2, "CCSD(T)": 3.3}, "spread_across_methods_in_powers_of_ten": 2.0, "in_ωB97M-V": {"set_by": "the saddle", "ΔH_kJ_per_mol": -1, "log10_of_the_prefactor_of_exp(−ΔH/RT)_per_s": 3.1}}, "300 °C": {"log10_of_the_rate_per_s": {"ωB97M-V": 3.2, "PBE0-D3(BJ)": 4.8, "r²SCAN-D4": 4.9, "ωB97M(2)": 3.2, "CCSD(T)": 3.3}, "spread_across_methods_in_powers_of_ten": 1.7, "in_ωB97M-V": {"set_by": "the saddle", "ΔH_kJ_per_mol": -1, "log10_of_the_prefactor_of_exp(−ΔH/RT)_per_s": 3.2}}, "400 °C": {"log10_of_the_rate_per_s": {"ωB97M-V": 3.2, "PBE0-D3(BJ)": 4.6, "r²SCAN-D4": 4.6, "ωB97M(2)": 3.2, "CCSD(T)": 3.3}, "spread_across_methods_in_powers_of_ten": 1.4, "in_ωB97M-V": {"set_by": "the saddle", "ΔH_kJ_per_mol": 0, "log10_of_the_prefactor_of_exp(−ΔH/RT)_per_s": 3.3}}}, "species": [{"species": "Sn(NMe2)4", "name": "tetrakis(dimethylamido)tin (TDMASn)", "formula": "C8H24N4Sn", "spin": "singlet", "starts_relaxed": {"by the learned potential": 32, "by DFT, until clearly higher": 2}, "in_PBE0-D3(BJ)": {"bonds_to_the_centre": [{"ligand": "NMe2", "count": 4, "distances_Å": {"Sn–N": 2.022}, "bond_order": 0.78, "relaxed_force_constant_N_per_m": 256, "ligand's_intrinsic_charge_e": -0.37}], "angles_degrees": {"N–Sn–N": [104, 105, 120]}, "centre's_charge_e": {"intrinsic": 1.48, "Bader": 2.17}, "dipole_moment_D": 0.0, "highest_filled_level_eV": -5.77, "orbital_gap_eV": 5.5, "zero_point_energy_kJ_per_mol": 857.6, "entropy_at_298_K_J_per_mol_K": 597, "strongest_harmonic_infrared_bands_[cm⁻¹,km/mol]": [[987, 449], [1232, 249], [2955, 856], [3007, 462], [3108, 113]], "atoms_Å": "Sn 0.000 0.000 0.000; C 2.194 2.009 -0.328; N 0.949 1.750 0.354; C 0.155 2.944 0.525; H 2.751 1.083 -0.484; H 2.825 2.681 0.270; H 2.054 2.486 -1.311; H -0.061 3.456 -0.426; H -0.799 2.711 1.002; H 0.681 3.663 1.167; C -2.097 0.410 -2.096; N -0.892 -0.321 -1.787; C -0.058 -0.526 -2.946; H -2.684 0.592 -1.194; H -1.898 1.386 -2.568; H -2.724 -0.163 -2.792; H 0.867 -1.038 -2.674; H 0.216 0.415 -3.449; H -0.578 -1.148 -3.686; C 2.402 -1.332 1.188; N 1.461 -1.395 0.096; C 1.142 -2.752 -0.280; H 2.588 -0.297 1.481; H 3.364 -1.772 0.890; H 2.060 -1.878 2.082; H 2.037 -3.266 -0.654; H 0.393 -2.770 -1.074; H 0.753 -3.350 0.560; C -2.501 -1.083 1.237; N -1.518 -0.032 1.337; C -1.237 0.332 2.705; H -2.659 -1.370 0.196; H -3.466 -0.744 1.639; H -2.220 -1.990 1.796; H -0.908 -0.522 3.318; H -2.136 0.745 3.183; H -0.458 1.095 2.752"}}, {"species": "H2S", "name": "hydrogen sulfide", "formula": "H2S", "smiles": "S", "spin": "singlet"}, {"species": "Sn(NMe2)3(SH)", "name": "tris(dimethylamido)(sulfanyl)tin", "formula": "C6H19N3SSn", "spin": "singlet", "starts_relaxed": {"by the learned potential": 32, "by DFT, until clearly higher": 2}, "in_PBE0-D3(BJ)": {"bonds_to_the_centre": [{"ligand": "NMe2", "count": 3, "distances_Å": {"Sn–N": 2.02}, "bond_order": 0.78, "relaxed_force_constant_N_per_m": 254, "ligand's_intrinsic_charge_e": -0.36}, {"ligand": "SH", "count": 1, "distances_Å": {"Sn–S": 2.408}, "bond_order": 0.86, "relaxed_force_constant_N_per_m": 182, "ligand's_intrinsic_charge_e": -0.28}], "angles_degrees": {"N–Sn–N": [103, 121], "N–Sn–S": [105, 107, 119]}, "centre's_charge_e": {"intrinsic": 1.35, "Bader": 2.04}, "dipole_moment_D": 1.36, "highest_filled_level_eV": -5.92, "orbital_gap_eV": 5.27, "zero_point_energy_kJ_per_mol": 667.2, "entropy_at_298_K_J_per_mol_K": 574, "strongest_harmonic_infrared_bands_[cm⁻¹,km/mol]": [[986, 305], [1231, 186], [2960, 548], [2967, 74], [3015, 310]], "atoms_Å": "Sn 0.000 0.000 0.000; C 2.790 1.006 -0.233; N 1.911 0.232 0.612; C 2.206 0.385 2.015; H 2.532 0.870 -1.286; H 2.762 2.086 -0.014; H 3.829 0.676 -0.102; H 2.157 1.430 2.357; H 1.514 -0.198 2.626; H 3.219 0.020 2.230; C 1.152 -1.795 -2.085; N 0.191 -0.741 -1.862; C -0.995 -0.886 -2.672; H 1.508 -1.766 -3.123; H 2.017 -1.672 -1.431; H 0.735 -2.799 -1.910; H -1.501 -1.852 -2.522; H -1.712 -0.093 -2.451; H -0.736 -0.817 -3.736; C -0.843 2.533 -1.329; N -1.199 1.608 -0.279; C -1.790 2.264 0.862; H -0.374 2.009 -2.164; H -0.151 3.322 -0.994; H -1.742 3.034 -1.713; H -1.143 3.044 1.295; H -2.732 2.749 0.573; H -2.018 1.544 1.650; S -1.035 -1.374 1.685; H -2.253 -1.164 1.159"}}, {"species": "HNMe2", "name": "dimethylamine", "formula": "C2H7N", "smiles": "CNC", "spin": "singlet"}], "run_times": ["search over shapes, conformers and spins, with the learned potential OrbMol-v2, 4 runs (3 to 37 atoms): 16 to 525 s each on 4 vCPUs (AMD EPYC).", "PBE0-D3(BJ) relaxations and vibrations, in the DFT code, 2 runs (30 to 37 atoms): 335 to 355 s each on 16 vCPUs (AMD EPYC).", "single points in four functionals, with PBE0's charges and bond orders, in the DFT code, 3 runs (30 to 40 atoms): 146 to 358 s each on 16 vCPUs (AMD EPYC).", "PBE0-D3(BJ) relaxations and vibrations, in the DFT code, 2 runs (3 to 10 atoms): 8 to 17 s each on 4 vCPUs (AMD EPYC).", "single points in four functionals, with PBE0's charges and bond orders, in the DFT code, 2 runs (3 to 10 atoms): 10 to 28 s each on 4 vCPUs (AMD EPYC).", "PBE0 single points without and with spin–orbit coupling, in the DFT code, 2 runs (37 to 40 atoms): 18 to 37 s each on 16 vCPUs (AMD EPYC).", "CCSD(T) in a triple-zeta basis, and MP2 in a quadruple-zeta one, in the DFT code, 2 runs (37 to 40 atoms): 81 to 128 s each on one H200.", "PBE0 single points without and with spin–orbit coupling, in the DFT code, 2 runs (3 to 10 atoms): 3 to 4 s each on 4 vCPUs (AMD EPYC).", "CCSD(T) in a triple-zeta basis, and MP2 in a quadruple-zeta one, in the DFT code (3 atoms): 7 s on 4 vCPUs (AMD EPYC).", "PBE0 single points without and with spin–orbit coupling, in the DFT code (30 atoms): 48 s on 8 vCPUs (AMD EPYC).", "CCSD(T) in a triple-zeta basis, and MP2 in a quadruple-zeta one, in the DFT code (30 atoms): 59 s on one H100.", "CCSD(T) in a triple-zeta basis, and MP2 in a quadruple-zeta one, in the DFT code (10 atoms): 11 s on 8 vCPUs (AMD EPYC).", "search for the saddle point, with the learned potential OrbMol-v2 (40 atoms): 2,307 s on 4 vCPUs (AMD EPYC).", "PBE0-D3(BJ) saddle search and vibrations, in the DFT code (40 atoms): 466 s on 16 vCPUs (AMD EPYC)."]}